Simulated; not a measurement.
{"formula": "Ba6ZnGa3", "space_group": "P2_1/m", "property": "relaxed structure and formation energy", "method": {"name": "r²SCAN", "program": "dft", "known_error": "On alloys and other crystals with few anions or none in our tests, it missed measured formation enthalpies by 0.05 eV per atom and volumes by 1.5% on average. Its competing phases and elements may have used any of our builds. Put on one zero, their energies agreed within 0.13 meV per atom in nine of ten, but about one magnetic run in fifty ended in another state."}, "notes": ["DFT took every step of the relaxation. No distortion of lower symmetry was looked for, except any that an order of spins or orbitals brings, so the crystal may be unstable against one.", "The hull is built from a list of measured and predicted phases of these elements, in the same method. Most of those were relaxed by a learned potential and then loosely by DFT, which in a few left the potential's cell as it was.", "The states at the Fermi level are averaged over about 0.1 eV.", "A label such as Ba1 counts that element's sites, in the structure's order.", "The formation energy is relative to bcc Ba, hcp Zn and α-Ga.", "Our list of phases has no other structure of this formula, so none was compared."], "caution": "Some of these results are doubtful; see the notes after them.", "structure": {"cell": {"a": 10.214, "b": 5.726, "c": 13.646, "beta": 112.65}, "sites": [["Ba", "2e", 0.0306, 0.25, 0.4139], ["Ba", "2e", 0.236, 0.25, 0.9883], ["Ba", "2e", 0.3846, 0.25, 0.369], ["Ba", "2e", 0.3569, 0.25, 0.6465], ["Ba", "2e", 0.6709, 0.25, 0.1714], ["Ba", "2e", 0.8316, 0.25, 0.8384], ["Zn", "2e", 0.5329, 0.25, 0.9079], ["Ga", "2e", 0.0493, 0.25, 0.7104], ["Ga", "2e", 0.7483, 0.25, 0.5397], ["Ga", "2e", 0.9966, 0.25, 0.1501]], "relaxed_in": "r²SCAN", "before_relaxation": {"source": "a guess, made by putting other elements into a known structure and scaling its cell", "space_group": "P2_1/m", "cell": {"a": 10.204, "b": 5.868, "c": 13.442, "beta": 111.1}, "sites": [["Ba", "2e", 0.0254, 0.25, 0.4183], ["Ba", "2e", 0.2433, 0.25, 0.9948], ["Ba", "2e", 0.369, 0.25, 0.3539], ["Ba", "2e", 0.3817, 0.25, 0.6372], ["Ba", "2e", 0.6664, 0.25, 0.1829], ["Ba", "2e", 0.8389, 0.25, 0.8381], ["Zn", "2e", 0.5403, 0.25, 0.9079], ["Ga", "2e", 0.0807, 0.25, 0.7152], ["Ga", "2e", 0.7364, 0.25, 0.532], ["Ga", "2e", 0.9788, 0.25, 0.1365]]}}, "values": {"formation_energy_eV_per_atom": -0.253, "energy_above_hull_meV_per_atom": 93, "cohesive_energy_eV_per_atom": 2.47, "band_gap_eV": 0.0, "states_at_fermi_level_per_eV_per_atom": 0.66, "unenhanced_sommerfeld_coefficient_mJ_per_K2_per_mol_of_atoms": 1.55, "density_g_per_cm3": 4.95, "volume_Å3_per_atom": 36.83, "magnetic_order": "none", "dimensions_of_bonding": 3, "is_polar": false, "nearest_neighbours_Å": {"Ga–Ga": 3.06, "Ba–Ga": 3.27, "Ba–Zn": 3.32}, "neighbours": {"Ba1": "7 Ga at 3.27 to 3.98 Å and 5 Ba at 3.61 to 3.90 Å [distorted anticuboctahedron]", "Ba2": "4 Ga (1 at 3.53, 2 at 3.74 and 1 at 3.88 Å), 3 Zn (1 at 3.60 and 2 at 3.63 Å) and 6 Ba at 3.84 to 4.17 Å", "Ba3": "4 Ga (1 at 3.54, 2 at 3.59 and 1 at 3.94 Å) and 6 Ba at 3.89 to 4.03 Å", "Ba4": "1 Zn at 3.32 Å, 3 Ga (1 at 3.57 and 2 at 3.70 Å) and 6 Ba at 3.61 to 3.96 Å", "Ba5": "3 Zn (1 at 3.32 and 2 at 3.46 Å), 3 Ga (1 at 3.45 and 2 at 3.93 Å) and 6 Ba at 3.87 to 4.17 Å", "Ba6": "5 Ga (3 at 3.31 to 3.33 and 2 at 3.83 to 3.93 Å), 1 Zn at 3.53 Å and 5 Ba (1 at 3.84, 2 at 3.94 and 2 at 4.03 Å)", "Zn": "8 Ba at 3.32 to 3.63 Å", "Ga1": "1 Ga at 3.06 Å and 8 Ba at 3.27 to 3.98 Å [2 more Ga at 3.57 Å]", "Ga2": "1 Ga at 3.06 Å and 9 Ba at 3.54 to 3.88 Å", "Ga3": "9 Ba at 3.33 to 3.94 Å and 2 Ga at 3.57 Å"}, "lowest_mixture_of_other_formulas": [{"formula": "Ba8Ga7", "space_group": "P2_13", "share_of_atoms": 0.643, "formation_energy_eV_per_atom": -0.468, "structure_is_from": "the Materials Project"}, {"formula": "Ba2Zn", "space_group": "I4/mmm", "share_of_atoms": 0.3, "formation_energy_eV_per_atom": -0.149, "structure_is_from": "the Materials Project"}, {"formula": "Ba", "share_of_atoms": 0.057}], "energy_above_that_mixture_meV_per_atom": 93, "lower_form_from_a_second_start": {"space_group": "P2_1/m", "cell": {"a": 12.26, "b": 4.484, "c": 16.025, "beta": 108.32}, "sites": [["Ba", "2e", -0.0107, 0.25, 0.3836], ["Ba", "2e", 0.2158, 0.25, 1.0113], ["Ba", "2e", 0.3828, 0.25, 0.3691], ["Ba", "2e", 0.3104, 0.25, 0.6112], ["Ba", "2e", 0.5809, 0.25, 0.1441], ["Ba", "2e", 0.9047, 0.25, 0.7986], ["Zn", "2e", 0.6158, 0.25, 0.8086], ["Ga", "2e", 0.1844, 0.25, 0.7819], ["Ga", "2e", 0.7802, 0.25, 0.5534], ["Ga", "2e", 0.8707, 0.25, 0.1603]]}}, "notes_on_the_results": {"notes": ["Started from a learned potential's guess instead, DFT relaxes the crystal into another form, with space group P2_1/m and 41.81 Å³ per atom, which is 21 meV per atom lower, and which the energy above the hull doesn't count. That form is antiferromagnetic, with moments of up to 0.22 μB within atomic spheres.", "Neighbours in that form: Ba1 has 5 Ga (1 at 3.41, 2 at 3.50 and 2 at 3.61 Å) and 9 Ba at 4.20 to 4.48 Å [1 more Ga at 4.28 Å]. Ba2 has 3 Ga (2 at 3.45 and 1 at 3.57 Å), 2 Zn at 3.72 Å and 6 Ba at 4.24 to 4.48 Å. Ba3 has 2 Ga at 3.48 Å, 2 Zn at 3.63 Å and 5 Ba (1 at 4.24, 2 at 4.30 and 2 at 4.33 Å). Ba4 has 3 Ga (2 at 3.37 and 1 at 3.54 Å), 1 Zn at 4.07 Å and 10 Ba at 4.24 to 4.48 Å. Ba5 has 3 Ga (1 at 3.48 and 2 at 3.54 Å), 2 Zn at 3.55 Å and 3 Ba (1 at 4.31 and 2 at 4.35 Å). Ba6 has 4 Ga (2 at 3.45, 1 at 3.52 and 1 at 3.74 Å), 1 Zn at 3.60 Å and 9 Ba at 4.20 to 4.48 Å. Zn has 8 Ba at 3.55 to 4.07 Å. Ga1 has 2 Ga at 2.59 Å (120° apart) and 7 Ba at 3.52 to 3.61 Å. Ga2 has 7 Ba at 3.37 to 3.74 Å. Ga3 has 2 Ga at 2.59 Å (120° apart) and 6 Ba (1 at 3.41, 4 at 3.45 and 1 at 3.48 Å).", "The other values and the later notes are of the crystal, and not of that form.", "No moments survive from a start with parallel spins."]}, "run_times": {"relaxation_and_ground_state": ["The learned potential PET-MAD, first guess at the structure, which DFT may not use (20 atoms): 23 s on 4 vCPUs (Intel Xeon).", "r²SCAN single point, 13 runs: from 6 s (20 atoms, 60 k-points, light settings) to 3.4 min (40 atoms, 36 k-points, spin-polarised, light settings) on 16 vCPUs (AMD EPYC), summing to 15 min.", "r²SCAN single point (20 atoms, 12 k-points, spin-polarised): 63 s on 4 vCPUs (AMD EPYC).", "r²SCAN relaxation, 11 runs: from 21 s (20 atoms, 120 k-points, 2 steps) to 15 min (40 atoms, 36 k-points, spin-polarised, 8 steps) on 16 vCPUs, summing to 38 min.", "r²SCAN single point with band energies (20 atoms, 60 k-points, bands at 110 k-points): 45 s on 16 vCPUs (AMD EPYC).", "Together these used 14 vCPU-hours."]}}